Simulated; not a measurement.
{"formula": "WPdPt4", "space_group": "Pmmm", "property": "orbital make-up of the electronic states", "method": {"name": "r²SCAN, with Löwdin's projections of the states", "program": "our DFT code", "known_error": "In our tests on 61 crystals, our DFT code and VASP agreed within 0.05 eV on a centre and 1 point on a share nine times in ten, but another choice of orbitals often changes a share by 10 to 60% of itself, and typically moves a centre by 0.1 eV, or by 0.3 for an early metal's d and 0.7 for a metal's p."}, "notes": ["Our DFT code projects the states on free atoms' orbitals, made orthogonal by Löwdin's method, and our own script averages over energy, so counts and shares are approximate.", "A shell's centre is the mean energy of the middle 80% of its filled states, over all its element's atoms, and its marks are the means around their 10% and 90% points. Its count includes its share of the bonds, so a formally empty shell has one too.", "Energies are from the Fermi level, and states are counted down to −12 eV, or −17 for W 5d. A shell may have gaps between its marks, so its centre is a mean and needn't be a level. Weight in a distant band can pull a mark far out, and the centre too.", "Densities of states are of both spins, and are converged to about 5%, except beside narrow peaks and in dips. Those at the Fermi level are averaged over about 0.1 eV, so beside a steep edge they take in its tail.", "The rest of the states lies in shells that aren't named, such as most elements' outer s, or in no orbital, as between the atoms. Most metals' empty p shells aren't projected on, so their neighbours' counts and shares take in part of that weight.", "These states are calculated without spin–orbit coupling, which would split Pt 5d and W 5d."], "values": {"filled_shells": {"W 5d": {"electrons_per_atom": 4.8, "centre_eV": -3.64, "lower_mark_eV": -6.7, "upper_mark_eV": -0.8}, "Pd 4d": {"electrons_per_atom": 9.3, "centre_eV": -2.75, "lower_mark_eV": -5.2, "upper_mark_eV": -0.6}, "Pt 5d": {"electrons_per_atom": 8.9, "centre_eV": -3.66, "lower_mark_eV": -6.3, "upper_mark_eV": -0.9}}, "states_at_the_fermi_level_per_eV_per_atom": 0.72, "mean_states_per_eV_per_atom_in_ranges_from_the_fermi_level": {"−1.5 to 0 eV": 1.11, "−0.3 to 0 eV": 1.06, "0 to 0.3 eV": 0.63, "0 to 1.5 eV": 0.59}, "shares_at_the_fermi_level_percent": {"Pt 5d": 53, "Pd 4d": 21, "W 5d": 16, "the rest": 10}, "states_at_the_fermi_level_per_eV_per_atom_of_its_element": {"W 5d": 0.68, "Pd 4d": 0.93, "Pt 5d": 0.57}}, "structure": {"cell": {"a": 2.762, "b": 3.982, "c": 8.292}, "sites": [["W", "1a", 0, 0, 0], ["Pd", "1h", 0.5, 0.5, 0.5], ["Pt", "2q", 0, 0, 0.3276], ["Pt", "2t", 0.5, 0.5, 0.1616]], "relaxed_in": "r²SCAN", "starting_structure": "a calculated one from the Alexandria database"}, "ground_state": {"method": "r²SCAN", "program": "our DFT code", "energy_above_hull_meV_per_atom": 26, "magnetic_order": "none"}, "notes_on_the_results": {"notes": ["Within 1.5 eV of the Fermi level the density of states, per eV and atom and averaged over about 0.1 eV, is highest (1.27) at −0.30 eV. Within 1.5 eV of the Fermi level it is lowest (0.53) at +0.50 eV."]}, "run_times": {"this_property": ["Our DFT code, r²SCAN single point with density of states (6 atoms, 585 k-points, 3,264-point k-mesh for the density of states): 24 s on 16 vCPUs (Intel Xeon)."]}}